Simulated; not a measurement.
{"formula": "K2US3", "space_group": "C2/m", "property": "Bader charges", "method": {"name": "r²SCAN+rVV10, with Bader's analysis of the density", "program": "our DFT code", "known_error": "In our tests on over 100 crystals, our DFT code's and VASP's mean charges of an element differed by 0.01 e in the median, and by about 0.3 e at most, in perchlorates, where our DFT code's match a calculation with all the electrons."}, "notes": ["A Bader charge is not an oxidation state: in a salt it's usually smaller, and in an alloy it also counts how the atoms share the space.", "Our own script averages the atoms' charges, and gives any maximum of the density on a bond between two like atoms of a non-metal or metalloid to those atoms.", "Electrons between the atoms, as in an electride, count as an atom's unless the density has a maximum there.", "The values leave out spin–orbit coupling.", "The remaining notes are on the crystal's structure and ground state.", "A partly filled 5f shell has several states in r²SCAN, and a calculation can end in one that is up to 0.1 eV per atom above the lowest, with another gap and another ranking of the magnetic orders.", "The ground state's moments on uranium are the spins alone, without the orbital moments that spin–orbit coupling brings. The real moments on uranium, and their order, may be quite different, or they may vanish.", "r²SCAN puts the filled 5f levels of uranium too high and the empty ones too low, which can close a gap, and then makes its magnetic order unreliable.", "The ground state's two gaps alone don't show whether spin–orbit coupling has inverted the bands.", "r²SCAN+rVV10 can give a metal moments that are too large, or that the real one lacks, and can choose the wrong order."], "caution": "The crystal's structure or ground state is in some doubt; see the notes after the results.", "values": {"mean_charges_e": {"K": 0.8, "U": 2.11, "S": -1.24}, "mean_basin_volumes_Å3": {"K": 21.0, "U": 20.1, "S": 33.9}}, "structure": {"cell": {"a": 7.228, "b": 12.497, "c": 7.642, "beta": 108.55}, "sites": [["K", "2a", 0, 0, 0], ["K", "2d", 0, 0.5, 0.5], ["K", "4g", 0, 0.3456, 0], ["U", "4h", 0, 0.1677, 0.5], ["S", "4i", 0.1982, 0, 0.7061], ["S", "8j", 0.2424, 0.1866, 0.2905]], "relaxed_in": "r²SCAN+rVV10", "starting_structure": "a calculated one, made by putting other elements into a structure from the Materials Project or the Crystallography Open Database and relaxing it with the learned potential PET-OMat"}, "ground_state": {"method": "r²SCAN+rVV10", "program": "our DFT code", "energy_above_hull_meV_per_atom": 0, "magnetic_order": "ferromagnetic", "kind_of_order_is_decided_in_this_method": false}, "notes_on_the_results": {"notes": ["The remaining notes are on the crystal's structure and ground state.", "The magnetic order is undecided, since the lowest states are too close to rank with confidence.", "The ground state's bands, in r²SCAN+rVV10, touch or overlap only slightly, and that functional can close a real gap."]}, "run_times": {"this_property": ["Our DFT code, r²SCAN+rVV10 single point with Bader charges (12 atoms, 120 k-points, spin-polarised): 69 s on 16 vCPUs (Intel Xeon)."]}}